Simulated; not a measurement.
{"formula": "Rb2TlFeCl6", "space_group": "R-3m", "property": "refractive index and optical absorption", "method": {"name": "r²SCAN+U+rVV10 by independent particles, moved to HSE06's gap, without excitons, local fields, phonons or spin–orbit coupling", "program": "dft", "known_error": "We have no test on magnets, and in our tests on 54 other crystals with direct gaps over 1.2 eV, it missed the refractive index measured below the gap by 3% on average."}, "notes": ["In a magnet one shift for all transitions is crude, and those within an ion's own shell, which colour many such crystals, are missing. If p, d or f levels of Tl form a band edge, spin–orbit coupling mixes them, which can brighten a weak or forbidden transition, though not one that parity forbids.", "Spin–orbit coupling, which is left out, narrows the band gap by an estimated 0.06 eV, and may move the onsets by as much.", "The onsets share the error of HSE06's gap. In our tests on 44 magnetic insulators of 3d metals, HSE06 missed the measured gap, mostly an edge of absorption, by 0.7 eV on average, and was usually too wide.", "The remaining notes are on the crystal's structure and ground state.", "In our tests on five chlorides and bromides, the gap in r²SCAN with a U was up to 1.5 eV too narrow.", "r²SCAN+U+rVV10 can choose the wrong magnetic order, or give one to a crystal that really has none."], "values": {"refractive_index_at_long_wavelengths": 1.95, "electronic_permittivity": 3.81, "refractive_index_at_589_nm": 2.29, "refractive_index_at_589_nm_by_polarisation": {"across c": 2.23, "along c": 2.38}, "birefringence_at_long_wavelengths": 0.075, "birefringence_at_589_nm": 0.151, "abbe_number": null, "onset_of_direct_absorption_at_1_per_μm_eV": 2.3, "onset_above_band_gap_eV": 0.01, "onset_of_direct_absorption_at_10_per_μm_eV": 2.45, "direct_absorption_at_589_nm_per_μm": 0, "efficiency_of_an_ideal_solar_cell_0.5_μm_thick_by_direct_absorption_percent": 16.4}, "structure": {"cell": {"a": 7.189, "c": 20.573}, "sites": [["Rb", "6c", 0, 0, 0.2267], ["Tl", "3a", 0, 0, 0], ["Fe", "3b", 0, 0, 0.5], ["Cl", "18h", 0.1569, 0.8431, 0.5672]], "relaxed_in": "r²SCAN+U+rVV10 (U = 2.5 eV on Fe)", "starting_structure": "a calculated one from the Open Quantum Materials Database"}, "ground_state": {"method": "r²SCAN+U+rVV10", "program": "dft", "energy_above_hull_meV_per_atom": 42, "magnetic_order": "antiferromagnetic"}, "notes_on_the_results": {"notes": ["Every transition is moved up by 0.46 eV, which makes the least direct gap 2.29 eV, as in HSE06. That is also its band gap.", "The transition across r²SCAN+U+rVV10's least direct gap is weak: its Kane energy 2|p|²/m is 0.57 eV, as a mean over polarisations (0.82 across c and 0.06 along c). That is summed over the 2 transitions within about 0.03 eV of the lowest. The first transition at that point whose mean Kane energy is 1 eV or more lies 0.16 eV higher.", "The polarisations' onsets lie close together: their spread, from where one reaches 1 per μm to where all do, is 0.05 eV.", "Up to 9 eV, the mean ε₂, smoothed by 0.1 eV, has peaks of 5.6 at 2.6 eV, 2.2 at 3.6 eV, 2.7 at 5.5 eV and 2.6 at 6.7 eV.", "The mean index rises by 0.8629 from 656 to 486 nm, for an Abbe number of 1.5, which doesn't count, since the crystal absorbs at or near those wavelengths.", "Sunlight (AM1.5G) offers 9.2 mA/cm² above the band gap of 2.29 eV, of which a film 500 nm thick on a mirror, with no reflection at its front, absorbs 9.0. With only the radiative loss of a perfect absorber with that gap, a film's efficiency would be 16.4%.", "The remaining notes are on the crystal's structure and ground state.", "The crystal's relaxation began in space group Fm-3m with 10 atoms in the primitive cell, and didn't keep that symmetry."]}, "run_times": {"this_property": ["HSE06 single point with band energies (20 atoms, 16 k-points, bands at 2 k-points, spin-polarised): 1.7 min on 16 vCPUs (Intel Xeon).", "PBEsol+U single point (20 atoms, 4 k-points, spin-polarised): 11 s on 4 vCPUs (Intel Xeon).", "HSE06 single point (20 atoms, 16 k-points, spin-polarised): 50 s on 16 vCPUs (Intel Xeon).", "r²SCAN+U+rVV10 single point with independent-particle optics (20 atoms, 81 k-points, 206 bands, k·p interpolation between the k-points, spin-polarised): 99 s on 16 vCPUs (Intel Xeon).", "r²SCAN+U+rVV10 single point with independent-particle optics (20 atoms, 81 k-points, 1 k-point for the optics, 48 empty bands, spin-polarised): 93 s on 16 vCPUs (Intel Xeon).", "Together these used 93 vCPU-minutes."]}}